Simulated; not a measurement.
{"formula": "Ga2Se2S", "space_group": "Imm2", "property": "lattice thermal conductivity", "of": {"temperature_K": 600}, "method": {"name": "the phonons' Boltzmann equation with three-phonon, four-phonon and isotope scattering, and wave-like tunnelling between branches, on forces from r²SCAN+rVV10", "program": "The DFT code, phono3py 4.13 and FourPhonon 1.3, with our own scripts for the force constants", "known_error": "In our test of r²SCAN near 300 K on 44 crystals that are bonded in three dimensions, it lay typically 13% above single crystals' measured values and 50% above polycrystals', and one in ten was off by a factor of 2."}, "notes": ["The crystal is taken as perfectly ordered, and any mixing of its elements on one kind of site, as in a solid solution, would usually lower the conductivity, and greatly if their masses differ widely.", "The conductivity is a mean over directions, for the perfect lattice as it is at 0 K, whether or not that survives to this temperature.", "The force constants were fitted to the forces in 218 randomly displaced supercells, with Born charges found by perturbation theory with r²SCAN.", "The strongest bonds set the cubic forces' share, which says little of a loosely held atom.", "The carriers' medians are weighted by the heat that each mode carries, and that of the free path needn't be the product of the other two. These medians follow whichever modes still carry the heat, so more scattering can raise them.", "The carriers' speed along a direction is only its part that way, and the figures that name no direction are of the mean.", "Branches are counted from the lowest at each wavevector.", "The phonons' mesh has 2,210 wavevectors, and a listed mode's share of the heat is that of all its equivalent wavevectors together. The modes nearest Γ also stand for the longer waves that the mesh misses, so their shares, and those of the lowest frequencies, depend on the mesh. The four-phonon rates are sampled at random, so the lifetime and share of a mode that is scattered mostly that way can be far off.", "Tunnelling between branches is in the conductivity, and is left out of the shares of the heat and of the medians.", "The grains' walls are taken to scatter every phonon. The values by axis within one grain include tunnelling.", "Wavevectors q are in the reciprocal axes of the conventional cell. After ≡ comes the shortest equivalent one.", "The remaining notes are on the crystal's structure and ground state.", "The gap in r²SCAN+rVV10 is typically 20 to 30% too narrow, by our tests."], "caution": "Some of these results are doubtful; see the notes after them.", "values": {"conductivity_W_per_m_K": 4.5, "conductivity_by_axis_W_per_m_K": {"a": 7.0, "b": 3.4, "c": 3.0}, "isotopically_pure_conductivity_W_per_m_K": 4.5, "conductivity_in_100_nm_grains_W_per_m_K": 3.2, "conductivity_by_axis_within_one_100_nm_grain_W_per_m_K": {"a": 5.2, "b": 2.3, "c": 2.1}, "frequency_below_which_heat_is_carried_in_100_nm_grains_cm-1": {"50%": 58, "90%": 106}, "percent_of_heat_by_the_lowest_three_branches_in_100_nm_grains": 79, "lattice_thermal_diffusivity_mm2_per_s": 2.6, "isochoric_heat_capacity_MJ_per_m3_K": 1.71, "heat_carriers": {"median_free_path_nm": 29, "median_speed_km_per_s": 2.1, "median_lifetime_ps": 12, "percent_of_heat_capacity_that_carries_half_the_heat": 2.3}, "heat_carriers_along_the_best_direction": {"median_speed_km_per_s": 1.7, "median_lifetime_ps": 11, "percent_of_heat_capacity_that_carries_half_the_heat": 1.9}, "heat_carriers_along_the_worst_direction": {"median_speed_km_per_s": 1.4, "median_lifetime_ps": 16, "percent_of_heat_capacity_that_carries_half_the_heat": 0.77}, "frequency_below_which_heat_is_carried_cm-1": {"50%": 50, "90%": 97}, "percent_of_heat_by_frequency_cm-1": {"0 to 20": 11, "20 to 40": 26, "40 to 60": 27, "60 to 80": 18, "80 to 100": 9, "100 to 120": 4, "120 to 140": 1, "over 140": 4}, "percent_of_heat_by_branch": {"1": 30, "2": 28, "3": 26, "4": 6, "5": 3, "6": 2, "7 to 15": 5}, "modes_that_carry_the_most_heat": [{"branch": 3, "at": "q = (0, 0, 1/13)", "equivalent_wavevectors": 2, "frequency_cm-1": 16, "speed_km_per_s": 3.3, "lifetime_ps": 140, "percent_of_heat": 1.7}, {"branch": 3, "at": "q = (1/17, 0, 0)", "equivalent_wavevectors": 2, "frequency_cm-1": 24, "speed_km_per_s": 4.5, "lifetime_ps": 63, "percent_of_heat": 1.6}, {"branch": 3, "at": "q = (1/17, 1/5, 1/13)", "equivalent_wavevectors": 8, "frequency_cm-1": 34, "speed_km_per_s": 3.5, "lifetime_ps": 29, "percent_of_heat": 1.6}, {"branch": 3, "at": "q = (1/17, 1/5, 0)", "equivalent_wavevectors": 4, "frequency_cm-1": 29, "speed_km_per_s": 3.6, "lifetime_ps": 42, "percent_of_heat": 1.3}, {"branch": 1, "at": "q = (1/17, 1/5, 1/13)", "equivalent_wavevectors": 8, "frequency_cm-1": 18, "speed_km_per_s": 2.1, "lifetime_ps": 63, "percent_of_heat": 1.2}, {"branch": 3, "at": "q = (0, 1/5, 0)", "equivalent_wavevectors": 2, "frequency_cm-1": 26, "speed_km_per_s": 4.3, "lifetime_ps": 35, "percent_of_heat": 1.0}, {"branch": 3, "at": "q = (1/17, 0, 1/13)", "equivalent_wavevectors": 4, "frequency_cm-1": 30, "speed_km_per_s": 4.2, "lifetime_ps": 25, "percent_of_heat": 1.0}, {"branch": 3, "at": "q = (0, 1/5, 1/13)", "equivalent_wavevectors": 4, "frequency_cm-1": 32, "speed_km_per_s": 4.1, "lifetime_ps": 24, "percent_of_heat": 1.0}], "heat_capacity_weighted_anharmonic_linewidth_percent_of_frequency": 2.3, "that_linewidth_without_four_phonon_scattering_percent": 1.1, "cubic_forces_at_classical_thermal_displacements_percent_of_harmonic": 25, "four_phonon_percent_of_heat_carrying_phonons_scattering": 21, "tunnelling_percent_of_conductivity": 2}, "structure": {"cell": {"a": 3.814, "b": 11.338, "c": 5.476}, "sites": [["Ga", "4d", 0, 0.1564, 0], ["Se", "4d", 0, 0.3428, 0.2193], ["S", "2a", 0, 0, 0.2414]], "relaxed_in": "r²SCAN+rVV10", "starting_structure": "a calculated one, made by putting other elements into a structure from the Materials Project or the Crystallography Open Database and relaxing it with the learned potential PET-OMat"}, "ground_state": {"method": "r²SCAN+rVV10", "program": "dft", "energy_above_hull_meV_per_atom": 7, "magnetic_order": "none"}, "notes_on_the_results": {"notes": ["The conductivity would be 38% higher without four-phonon scattering, and 2% lower in the relaxation-time approximation.", "Our own correction for the longest sound waves, which phono3py's mesh samples poorly, gives 7% of the conductivity.", "By the fitted force constants, the lowest optical mode at Γ is 83 cm⁻¹, moving the atoms mostly along a, with 61% of its kinetic energy on Ga and 39% on Se; and the lowest mode of the waves that double the cell, at the zone-boundary point q = (0, 0, 1) ≡ (0, 1, 0), is 33 cm⁻¹, moving the atoms mostly along a, with 53% of its kinetic energy on Se and 47% on Ga. Under 40 cm⁻¹ the fit can be off by tens of cm⁻¹, and can hide a weak instability. A mode can be low because its atoms are heavy, so these shares needn't show which atom is held most loosely.", "A separate calculation of its harmonic spectrum, by frozen waves, found no imaginary mode at its own wavevectors."]}, "run_times": {"this_property": ["Drawing of randomly displaced supercells: 1 s on 4 vCPUs (AMD EPYC).", "r²SCAN+rVV10 single point, 76 runs: from 4 s (30 atoms, 9 k-points) to 25 s (30 atoms, 3×3×3 k-mesh) on 16 vCPUs, summing to 16 min.", "r²SCAN+rVV10 single point, 146 runs: from 12 s (25 atoms, 2×2×2 k-mesh) to 47 s (30 atoms, 2×2×2 k-mesh) on 4 vCPUs (Intel Xeon), summing to 60 min.", "r²SCAN DFPT permittivity and Born charges with their ground state (5 atoms, 128 k-points, 432-point k-mesh for the density and further k-points of its own for the field's response): 81 s on 4 vCPUs (Intel Xeon Platinum 8488C).", "phono3py and FourPhonon, phonon Boltzmann transport with three-phonon scattering and randomly sampled four-phonon processes, after a fit of force constants to given forces (5 atoms, 2,210 three-phonon q-points): 3.7 min on 16 vCPUs (AMD EPYC).", "Together these used 9.4 vCPU-hours."]}}